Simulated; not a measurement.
{"formula": "La2AgAu", "space_group": "P2_1/m", "property": "relaxed structure and formation energy", "method": {"name": "r²SCAN", "program": "our DFT code", "known_error": "On alloys and other crystals with few anions or none in our tests, it missed measured formation enthalpies by 0.05 eV per atom and volumes by 1.5% on average. Its competing phases and elements may have used any of our builds. Put on one zero, their energies agreed within 0.13 meV per atom in nine of ten, but about one magnetic run in fifty ended in another state."}, "notes": ["A learned potential took the relaxation's first steps, and DFT finished it. No distortion of lower symmetry was looked for, except any that an order of spins or orbitals brings, so the crystal may be unstable against one.", "The values with spin–orbit coupling rest on a further run, with no atom moved. All the others leave it out. In our tests on six compounds, our DFT code and VASP differed by 0.01 eV per atom on average in the coupling's effect on the formation energy.", "The hull is built from a list of measured and predicted phases of these elements, in the same method. Most of those were relaxed by a learned potential and then loosely by DFT, which in a few left the potential's cell as it was.", "In our tests the cohesive energies of 22 transition metals missed by 0.4 eV per atom on average, and a compound carries its elements' errors in proportion.", "The states at the Fermi level are averaged over about 0.1 eV.", "A label such as La1 counts that element's sites, in the structure's order.", "The formation energy is relative to double hcp La, fcc Ag and fcc Au."], "caution": "Some of these results are doubtful; see the notes after them.", "values": {"formation_energy_eV_per_atom": -0.585, "energy_above_hull_meV_per_atom": 0, "cohesive_energy_eV_per_atom": 4.12, "band_gap_eV": 0.0, "states_at_fermi_level_per_eV_per_atom": 0.68, "unenhanced_sommerfeld_coefficient_mJ_per_K2_per_mol_of_atoms": 1.61, "density_g_per_cm3": 8.58, "volume_Å3_per_atom": 28.18, "magnetic_order": "none", "formation_energy_with_spin_orbit_eV_per_atom": -0.601, "band_gap_with_spin_orbit_eV": 0.0, "states_at_fermi_level_with_spin_orbit_per_eV_per_atom": 0.67, "dimensions_of_bonding": 3, "is_polar": false, "nearest_neighbours_Å": {"Ag–Ag": 2.97, "La–Au": 3.12}, "neighbours": {"La1": "3 Au (2 at 3.18 and 1 at 3.20 Å), 4 Ag (1 at 3.20, 1 at 3.25 and 2 at 3.32 Å) and 5 La (1 at 3.92, 2 at 3.95 and 2 at 4.05 Å)", "La2": "4 Au (1 at 3.12, 1 at 3.20 and 2 at 3.21 Å), 3 Ag (1 at 3.22 and 2 at 3.31 Å) and 7 La (1 at 3.92, 2 at 3.95 and 4 at 4.05 Å)", "Ag": "2 Ag at 2.97 Å and 7 La at 3.20 to 3.32 Å", "Au": "7 La at 3.12 to 3.21 Å and 2 Au at 3.14 Å"}, "shortest_distances_of_other_pairs_Å": {"Ag–Au": 3.98}, "lowest_mixture_of_other_formulas": [{"formula": "La4Ag3Au", "space_group": "Pm", "share_of_atoms": 0.667, "formation_energy_eV_per_atom": -0.427, "structure_is_from": "OQMD"}, {"formula": "LaAu", "space_group": "Cmcm", "share_of_atoms": 0.333, "formation_energy_eV_per_atom": -0.9, "structure_is_from": "the Materials Project"}], "energy_above_that_mixture_meV_per_atom": -1}, "structure": {"cell": {"a": 5.978, "b": 4.915, "c": 7.672, "beta": 89.99}, "sites": [["La", "2e", 0.1364, 0.25, 0.3068], ["La", "2e", 0.3527, 0.25, 0.8243], ["Ag", "2e", 0.6321, 0.25, 0.4654], ["Au", "2e", 0.8458, 0.25, 0.9563]], "relaxed_in": "r²SCAN", "before_relaxation": {"source": "a calculated one from the Open Quantum Materials Database", "space_group": "P2_1/m", "cell": {"a": 6.061, "b": 4.912, "c": 7.587, "beta": 90.01}, "sites": [["La", "2e", 0.1308, 0.25, 0.3116], ["La", "2e", 0.359, 0.25, 0.8268], ["Ag", "2e", 0.6319, 0.25, 0.4617], ["Au", "2e", 0.8498, 0.25, 0.955]]}}, "notes_on_the_results": {"notes": ["Learned potentials relaxed some other structures of this formula and put them higher, and DFT didn't calculate them, so one may still be lower. The nearest is in space group Fm-3m, and is estimated to lie about 30 meV per atom higher.", "The relaxed crystal is itself among the listed phases, one from OQMD.", "No lower state came from starting with parallel or opposed spins."]}, "run_times": {"relaxation_and_ground_state": ["The learned potential PET-MAD, first guess at the structure, which DFT may not use (8 atoms): 14 s on 4 vCPUs (AMD EPYC).", "Our DFT code, r²SCAN single point, 9 runs (8 atoms): from 10 s (144 k-points, light settings) to 1.7 min (144 k-points, spin-polarised, light settings) on 4 vCPUs (AMD EPYC), summing to 6.2 min.", "Our DFT code, r²SCAN single point, 3 runs: from 11 s (8 atoms, 400 k-points) to 28 s (16 atoms, 72 k-points, spin-polarised, light settings) on 16 vCPUs (AMD EPYC), summing to 63 s.", "Our DFT code, r²SCAN relaxation (8 atoms, 160 k-points, 7 steps): 22 s on 16 vCPUs (AMD EPYC).", "Our DFT code, r²SCAN single point with band energies (8 atoms, 200 k-points, bands at 294 k-points): 14 s on 16 vCPUs (AMD EPYC).", "Our DFT code, r²SCAN single point with density of states (8 atoms, 90 k-points, 720-point k-mesh for the density of states): 12 s on 16 vCPUs (AMD EPYC).", "Our DFT code, r²SCAN+SOC single point with density of states (8 atoms, 90 k-points, 720-point k-mesh for the density of states): 49 s on 16 vCPUs (AMD EPYC).", "Together these used 68 vCPU-minutes."]}}